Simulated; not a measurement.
{"formula": "K2LiBO3", "space_group": "C2", "property": "spin–orbit splittings at the band edges", "method": {"name": "r²SCAN with spin–orbit coupling", "program": "dft", "known_error": "In our tests on 11 semiconductors with no atom heavier than tellurium, r²SCAN's split-off energies were typically 5% under the measured ones (in Carrier and Wei, arXiv:cond-mat/0403409), while its gaps are usually too narrow, and its spin splittings have had only one test against measurement (Sakano et al., arXiv:1205.3005)."}, "notes": ["The bands, and so the gap, were made self-consistent with spin–orbit coupling, with no atom moved.", "Coordinates of k are in the reciprocal axes of the conventional cell.", "The remaining notes are on the crystal's structure and ground state.", "The gap in r²SCAN is typically 20 to 30% too narrow, by our tests."], "values": {"r²SCAN_gap_without_the_coupling_eV": 4.48, "r²SCAN_gap_with_the_coupling_eV": 4.48, "valence_top_at": "near k = (0.42, 0, −0.08)", "conduction_bottom_at": "Γ", "valence_spin_splitting_meV": 1, "conduction_spin_splitting_meV": 0, "conduction_spin_splitting_coefficient_α_eV_Å": "under 0.05"}, "structure": {"cell": {"a": 8.718, "b": 6.062, "c": 7.329, "beta": 102.9}, "sites": [["K", "2a", 0, 0, 0], ["K", "2b", 0, 0.1625, 0.5], ["K", "4c", 0.1741, 0.6646, 0.6764], ["Li", "4c", 0.1354, 0.4066, 0.9687], ["B", "4c", 0.1477, 0.6389, 0.2166], ["O", "4c", 0.0674, 0.4374, 0.2116], ["O", "4c", 0.13, 0.8072, 0.3351], ["O", "4c", 0.2409, 0.6661, 0.0856]], "relaxed_in": "r²SCAN", "starting_structure": "a measured one from the Crystallography Open Database"}, "ground_state": {"method": "r²SCAN", "program": "dft", "energy_above_hull_meV_per_atom": 0, "magnetic_order": "none"}, "notes_on_the_results": {"notes": ["Without the coupling, neither edge is a threefold level that lies clear of the other bands, so no split-off energy is given.", "Spins at the valence edge: the band's two branches lie 1.4 meV apart. The edge is a valley away from the k-points at which time reversal makes them meet, so it has no linear coefficient.", "Spins at the conduction edge: the band's two branches lie within 1 meV of each other. Near Γ they have no splitting that is linear in k, or one with a coefficient under 0.05 eV Å."]}, "run_times": {"this_property": ["r²SCAN+SOC single point with band energies (14 atoms, 48 k-points, with a search for the band edges over many further k-points): 30 s on 16 vCPUs (AMD EPYC)."]}}